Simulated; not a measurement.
{"formula": "Ta2Ni5", "space_group": "Ibam", "property": "plasma frequency and Fermi velocity", "method": {"name": "r²SCAN", "program": "The DFT code and BoltzTraP2 26.3.1", "known_error": "In our tests on 28 metals, its plasma frequencies missed the measured ones by 13% in the median and were mostly too high, most of all in the magnets Fe and FeSn, at 1.7 and 2.6 times the measured."}, "notes": ["BoltzTraP2 interpolated the bands from 560 irreducible k-points. The sums over the Fermi surface are at 300 K, without spin–orbit coupling. The plasma frequency is Drude's, unscreened. All electrons are taken to have one mean free path λ, which isn't calculated. Correlations that make electrons heavier are left out."], "structure": {"cell": {"a": 6.353, "b": 10.935, "c": 5.016}, "sites": [["Ta", "8j", 0.1824, 0.3988, 0], ["Ni", "4a", 0, 0, 0.25], ["Ni", "8g", 0, 0.2222, 0.25], ["Ni", "8j", 0.2223, 0.6295, 0]], "relaxed_in": "r²SCAN", "starting_structure": "a calculated one from the Alexandria database"}, "values": {"plasma_frequency_eV": 2.52, "rms_fermi_velocity_1e5_m_per_s": 1.77, "resistivity_times_mean_free_path_1e-16_ohm_m2": 15.4, "lowest_plasma_frequency_eV": 2.12, "highest_plasma_frequency_eV": 2.92, "resistivity_times_mean_free_path_along_best_axis_1e-16_ohm_m2": 12.9, "resistivity_times_mean_free_path_along_worst_axis_1e-16_ohm_m2": 19.2}, "ground_state": {"method": "r²SCAN", "program": "dft", "energy_above_hull_meV_per_atom": 85, "magnetic_order": "none"}, "notes_on_the_results": {"notes": ["The plasma frequency is 2.92 eV along c, 2.46 along a and 2.12 along b, with a root mean square of 2.52. On their own k-mesh, these sums have 0.96 states per eV and atom at the Fermi level.", "The resistivity times λ is 12.9 × 10⁻¹⁶ Ω m² along c, 15.4 along a and 19.2 along b, with a harmonic mean of 15.4."]}, "run_times": {"this_property": ["r²SCAN single point with band energies, 5 runs (14 atoms, 240 k-points): from 14 s (bands at 202 k-points) to 57 s (bands at 560 k-points) on 16 vCPUs, summing to 2.4 min.", "BoltzTraP2, band interpolation and Boltzmann transport, 3 runs (14 atoms): from 4 s (8 bands, 84 irreducible k-points) to 7 s (9 bands, 560 irreducible k-points) on 4 vCPUs (AMD EPYC), summing to 16 s.", "Together these used 40 vCPU-minutes."]}}